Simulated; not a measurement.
{"formula": "C14H12N2O8", "space_group": "P-1", "property": "effective masses", "method": {"name": "r²SCAN+rVV10 without spin–orbit coupling or phonons, as the bare bands' conductivity masses, averaged over each edge's carriers at 300 K", "program": "The DFT code and BoltzTraP2 26.3.1"}, "notes": ["A carrier's mass is the harmonic mean over directions.", "The distance to the next band is the least at one k-point, among the states within 0.1 eV of the edge.", "A density-of-states mass gives the effective density of states at 300 K, and can lie under the conductivity mass where a band isn't parabolic.", "Values are capped at 50 mₑ. A heavier mass is only rough, and the interpolation's noise can make it far too light.", "Coordinates of k are in the reciprocal axes of the conventional cell.", "The remaining notes are on the crystal's structure and ground state.", "In a crystal of molecules, the gap in r²SCAN+rVV10 was typically 35 to 45% narrower than by G₀W₀ in our tests."], "structure": {"cell": {"a": 3.587, "b": 9.712, "c": 10.355, "alpha": 116.48, "beta": 97.77, "gamma": 95.42}, "sites": [["C", "2i", 0.0453, 0.2106, 0.4924], ["C", "2i", 0.0327, 0.1876, 0.2567], ["C", "2i", 0.272, 0.3565, 0.5566], ["C", "2i", 0.2542, 0.3336, 0.3153], ["C", "2i", 0.3221, 0.7597, 0.1827], ["C", "2i", 0.3808, 0.4215, 0.4678], ["C", "2i", 0.4573, 0.7516, 0.044], ["H", "2i", 0.0702, 0.8858, 0.8599], ["H", "2i", 0.0572, 0.8427, 0.4438], ["H", "2i", 0.1606, 0.5414, 0.932], ["H", "2i", 0.2458, 0.9799, 0.6974], ["H", "2i", 0.3262, 0.3754, 0.2397], ["H", "2i", 0.3549, 0.4162, 0.6752], ["O", "2i", 0.0976, 0.6438, 0.1658], ["O", "2i", 0.33, 0.6206, 0.9208], ["O", "2i", 0.3318, 0.1416, 0.9535], ["O", "2i", 0.4492, 0.8831, 0.2997], ["N", "2i", 0.0656, 0.8697, 0.6542]], "relaxed_in": "r²SCAN+rVV10", "starting_structure": "a measured one from the Crystallography Open Database"}, "values": {"electron_mass_mₑ": 9.0, "electron_masses_by_direction_mₑ": {"at 3° from a": 4.5, "at 5° from c": 9.5, "normal to the ac plane": "over 50"}, "electron_density_of_states_mass_mₑ": 6.5, "effective_density_of_conduction_states_at_300_K_per_cm3": 4.2e+20, "conduction_bottom_at": "zone-boundary point k = (0.5, 0, −0.5)", "distance_to_the_next_conduction_band_eV": 1.21, "hole_mass_mₑ": 22, "hole_masses_by_direction_mₑ": {"at 13° from c": 13, "at 22° from the normal to the bc plane": 23, "at 26° from [1−10]": "over 50"}, "hole_density_of_states_mass_mₑ": 12, "effective_density_of_valence_states_at_300_K_per_cm3": 1e+21, "valence_top_at": "zone-boundary point k = (0.5, 0, −0.5)", "distance_to_the_next_valence_band_eV": 0.18}, "ground_state": {"method": "r²SCAN+rVV10", "program": "dft", "energy_above_hull_meV_per_atom": 195, "magnetic_order": "none"}, "notes_on_the_results": {"notes": ["Electrons, whose edge lies at the zone-boundary point k = (0.5, 0, −0.5): 4.50 mₑ at 3° from a, 9.54 at 5° from c and 140 normal to the ac plane, with a harmonic mean of 8.99. Their density-of-states mass, with all bands and valleys, is 6.52 mₑ. At the edge's own wavevector, the next band lies 1.28 eV higher. Among the states within 0.1 eV of the edge, that vertical distance falls to about 1.21 eV.", "Holes, whose edge lies at the zone-boundary point k = (0.5, 0, −0.5): 12.9 mₑ at 13° from c, 23.1 at 22° from the normal to the bc plane and 74 at 26° from [1−10], with a harmonic mean of 22.3. Their density-of-states mass, with all bands and valleys, is 11.9 mₑ. At the edge's own wavevector, the next band lies 0.26 eV lower. Among the states within 0.1 eV of the edge, that vertical distance falls to about 0.18 eV."], "on_the_method": {"known_error": "We have no test on crystals of molecules or on bands as narrow as its electrons' and holes', whose masses depend strongly on the functional, and whose real carriers often hop as small polarons."}}, "run_times": {"this_property": ["r²SCAN+rVV10 single point with band energies, 4 runs (36 atoms, 40 k-points): from 12 s (bands at 100 k-points) to 17 s (bands at 320 k-points) on 16 vCPUs (AMD EPYC), summing to 60 s.", "BoltzTraP2, band interpolation and Boltzmann transport (36 atoms, 3 bands, 175 irreducible k-points): 5 s on 4 vCPUs (AMD EPYC).", "Together these used 16 vCPU-minutes."]}}